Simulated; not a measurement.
{"formula": "La3RuGe", "space_group": "Pm", "property": "Mössbauer parameters", "of": {"nucleus": "99Ru"}, "method": {"name": "r²SCAN", "program": "dft", "known_error": "In our tests its isomer shifts missed 11 measured ones by 0.06 mm/s on average, of a range of 1.9."}, "notes": ["The parameters are for atoms at rest. Velocities are for the γ ray of 89.4 keV. The coupling is eQVzz, for the excited level's tabulated quadrupole moment Q of +231 mb (Stone, IAEA, INDC(NDS)-0833, 2021). A site's number counts its element's sites in the structure's order.", "The hyperfine field rests on the calculated magnetic order, leaves out its orbital and dipolar parts, which can be as large, and isn't given as a value. In our tests on two oxides, with parallel spins, it was 0.9 and 2.9 times the measured one.", "The isomer shift is against Ru metal, from the density at the nucleus by a straight line that is fitted to the measured shifts of 11 sites. Four of those are complex ions, which we calculated in salts of our own choice. We haven't compared this nucleus's calculated couplings with measured ones.", "The gradients are those of the magnetic state, whose order, uneven filling of the orbitals or slight distortion can give a site a gradient or an asymmetry that the structure's symmetry forbids.", "The remaining notes are on the crystal's structure and ground state.", "The crystal's structure is within 0.1 Å of space group Amm2."], "caution": "The crystal's structure or ground state is in some doubt; see the notes after the results.", "values": {"sites": {"Ru1": {"isomer_shift_mm_per_s": -0.05, "quadrupole_coupling_mm_per_s": 1.0, "Vzz_1e21_V_per_m2": 12.9, "asymmetry": 0.79, "Vzz_axis": "along b", "contact_hyperfine_field_T": null}, "Ru2": {"isomer_shift_mm_per_s": -0.07, "quadrupole_coupling_mm_per_s": -0.81, "Vzz_1e21_V_per_m2": -10.4, "asymmetry": 0.49, "Vzz_axis": "at 90° to its shortest bond (to La)", "contact_hyperfine_field_T": null}}, "mean_isomer_shift_mm_per_s": -0.06}, "structure": {"cell": {"a": 8.17, "b": 4.805, "c": 8.189, "beta": 117.83}, "sites": [["La", "1a", 0, 0, 0], ["La", "1a", 0.1499, 0, 0.5571], ["La", "1a", 0.5575, 0, 0.1478], ["La", "1b", 0.3068, 0.5, 0.3056], ["La", "1b", 0.5855, 0.5, 0.838], ["La", "1b", 0.8368, 0.5, 0.5849], ["Ru", "1a", 0.417, 0, 0.4149], ["Ru", "1a", 0.7203, 0, 0.7225], ["Ge", "1b", 0.2403, 0.5, 0.888], ["Ge", "1b", 0.8891, 0.5, 0.2414]], "relaxed_in": "r²SCAN", "starting_structure": "a calculated one from the Open Quantum Materials Database"}, "ground_state": {"method": "r²SCAN", "program": "dft", "energy_above_hull_meV_per_atom": 31, "magnetic_order": "ferromagnetic", "kind_of_order_is_decided_in_this_method": false}, "notes_on_the_results": {"notes": ["At Ru1 the calculation gives a contact hyperfine field of −0.7 T, counted as positive along the crystal's net spin moment.", "At Ru2 the calculation gives a contact hyperfine field of −1.1 T, counted as positive along the crystal's net spin moment.", "By Löwdin's projections, Ru1's d orbitals hold 7.45 electrons, and dxy + dx²−y² − (dxz + dyz)/2 − dz² is +0.02, with z along the axis of Vzz; Ru2's d orbitals hold 7.47 electrons, and dxy + dx²−y² − (dxz + dyz)/2 − dz² is −0.12, with z along the axis of Vzz. These counts move charge from anions to cations, so they compare only between sites with like neighbours, and to about 0.03 electron. A positive imbalance makes Vzz more positive, but uneven p orbitals, which aren't counted, often outweigh it.", "The remaining notes are on the crystal's structure and ground state.", "DFT often gives a metal weak moments that the real one lacks, so this one's may not be real."]}, "run_times": {"this_property": ["r²SCAN single point with electric field gradients, 2 runs (10 atoms, spin-polarised): 3.1 min (704 k-points) and 5.0 min (1,440 k-points) on 16 vCPUs (AMD EPYC).", "r²SCAN single point (10 atoms, 300 k-points, spin-polarised): 1.7 min on 16 vCPUs (AMD EPYC).", "Together these used 2.6 vCPU-hours."]}}